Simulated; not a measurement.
{"formula": "Rb2BiCu3F12", "space_group": "C2/m", "property": "electric field gradients and quadrupole couplings", "method": {"name": "r²SCAN+U (U = 3 eV on Cu)", "program": "dft", "known_error": "In our tests on 74 crystals, none a known magnet or with a U, 83 quadrupole couplings lay typically 10% from the measured ones, but small ones can be far off, and in four salts with nearly degenerate d orbitals Fe's Mössbauer splittings were mostly 1.6 to 3 times too large."}, "notes": ["The gradients are for atoms at rest. Vzz is the tensor's principal value of largest size. A coupling is the size of eQVzz/h, for the isotope's tabulated quadrupole moment Q (Stone, IAEA, INDC(NDS)-0833, 2021, and for Bi arXiv:2503.19488). A site's number counts its element's sites in the structure's order. The gradients are calculated with harder PAW data than usual, which can change the gradients at elements other than Bi by about a tenth.", "Spin–orbit coupling is left out, which can move the gradients at and beside Bi. In our tests it moved some heavy elements' by next to nothing, and Bi's in Bi₂Se₃ by over half.", "The gradients are those of the magnetic state, whose order, uneven filling of the orbitals or slight distortion can give a site a gradient or an asymmetry that the structure's symmetry forbids. Where it makes a site's atoms differ, the largest is given. An NQR line leaves out the hyperfine field of that order, which would split it.", "The remaining notes are on the crystal's structure and ground state.", "In our tests on five chlorides and bromides, the gap in r²SCAN with a U was up to 1.5 eV too narrow. We have tested no fluoride, whose gap may be several eV too narrow.", "r²SCAN+U can choose the wrong magnetic order, or give one to a crystal that really has none.", "Where Cu is beyond divalent, the gap and the moments can be false: r²SCAN with a U gave both to LaCuO₃, whose films are paramagnetic metals (Wang et al., arXiv:2504.07369, 2025).", "With a U, an order of the d orbitals can distort a crystal far more than it really does."], "caution": "The crystal's structure or ground state is in some doubt; see the notes after the results.", "structure": {"cell": {"a": 13.671, "b": 6.672, "c": 6.807, "beta": 119.27}, "sites": [["Rb", "4i", 0.3305, 0, 0.553], ["Bi", "2a", 0, 0, 0], ["Cu", "2c", 0, 0, 0.5], ["Cu", "4e", 0.25, 0.25, 0], ["F", "4i", 0.1559, 0, 0.7045], ["F", "4i", 0.3241, 0, 0.131], ["F", "8j", 0.018, 0.1902, 0.3148], ["F", "8j", 0.1576, 0.209, 0.1352]], "relaxed_in": "r²SCAN+U (U = 3 eV on Cu)", "starting_structure": "a calculated one from the Alexandria database"}, "values": {"sites": {"Rb": {"Vzz_1e21_V_per_m2": -2.77, "asymmetry": 0.58, "isotope": "87Rb", "quadrupole_coupling_size_MHz": 8.95, "highest_NQR_line_MHz": 4.72}, "Bi": {"Vzz_1e21_V_per_m2": -5.15, "asymmetry": 0.52, "Vzz_axis": "at 37° to its shortest bond (to F)", "isotope": "209Bi", "quadrupole_coupling_size_MHz": 52.5, "highest_NQR_line_MHz": 8.56}, "Cu1": {"Vzz_1e21_V_per_m2": -3.37, "asymmetry": 0.14, "isotope": "63Cu", "quadrupole_coupling_size_MHz": 17.9, "highest_NQR_line_MHz": 9.0}, "Cu2": {"Vzz_1e21_V_per_m2": -20.0, "asymmetry": 0.03, "isotope": "63Cu", "quadrupole_coupling_size_MHz": 106, "highest_NQR_line_MHz": 53.1}, "F1": {"Vzz_1e21_V_per_m2": 12.1, "asymmetry": 0.13}, "F2": {"Vzz_1e21_V_per_m2": 10.4, "asymmetry": 0.78}, "F3": {"Vzz_1e21_V_per_m2": 10.3, "asymmetry": 0.63}, "F4": {"Vzz_1e21_V_per_m2": 8.83, "asymmetry": 0.57}}}, "ground_state": {"method": "r²SCAN+U", "program": "dft", "energy_above_hull_meV_per_atom": 30, "magnetic_order": "antiferromagnetic"}, "notes_on_the_results": {"notes": ["By Löwdin's projections, Bi's p orbital along the axis of Vzz holds 0.42 electrons, and the two across it 0.40 each on average. These counts move charge from anions to cations, so they compare only between sites with like neighbours, and to about 0.03 electron. In our tests an imbalance of under 0.2 electron followed the gradient poorly.", "The remaining notes are on the crystal's structure and ground state.", "The crystal's relaxation began in space group R-3m with 18 atoms in the primitive cell, and didn't keep that symmetry.", "The electrons with a U may settle in several states, and this is the lowest that a search found in this cell."]}, "run_times": {"this_property": ["r²SCAN+U single point with electric field gradients (36 atoms, 81 k-points, spin-polarised, 800 eV cutoff): 2.4 min on 16 vCPUs (Intel Xeon).", "r²SCAN+U single point (36 atoms, 81 k-points, spin-polarised): 51 s on 16 vCPUs (Intel Xeon).", "Together these used 52 vCPU-minutes."]}}